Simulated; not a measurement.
{"material": "amorphous SiO₂/largely crystalline HfO₂ with an oxide layer of 75% Eu and 25% Rb", "family": "dipole layers between amorphous silica and largely crystalline hafnia", "design": {"dopant": "Rb", "codopant": "Eu", "share": 75}, "added_cations_1e14_per_cm2": {"Eu": 5.44, "Rb": 1.81}, "method": "Learned potentials made this structure. NEP89 quenched the two films, and PET-MAD relaxed them, and then, with every mass set to 25 u, melted the middle of the stack at 5000 K, held it at 3200 K for 4.5 ps, cooled it to 1400 K in 9 ps and then to 100 K, and relaxed it. r²SCAN in VASP at 420 eV (PAW, Γ point, dipole correction) then relaxed it for up to 12 steps, towards 0.12 eV/Å. Atoms tagged 0 stayed where the potentials put them, and those tagged 2 moved as one body. A threshold shift is the vacuum step of a blank, which is the same stack with a layer of HfO₂, less this stack's. The learned potential is poor for open 4f shells, so it melted Y in place of Eu, and only the DFT relaxation tells the two apart. There Eu is trivalent, with its 4f electrons held in the core, so their levels are left out of the gap. Our DFT code has no PAW file of Eu, Gd or Yb with 4f in the core, so VASP calculated these cells. The undoped ones are our DFT code's.", "check_against_measurements": "This method missed its check: for six elements, differences between mean shifts were 0.32 V off, where 0.25 was allowed and predicting no change gives 0.44. That supports a large change's direction, and not its size. The other quantities are unchecked. No measured shift was compared for Eu. No measured shift was compared for Rb.", "limits": "There is no silicon channel, gate metal or fixed charge, and the layer was put at the interface by hand. The potentials have no explicit long-range electrostatics. PET-MAD's energies favour large dipoles more than r²SCAN's do, so it probably exaggerates differences between layers. The slab's free faces can set its gap. The melt's height is fixed by an assumed volume for each oxide, which the added thickness mostly repeats.", "note": "This is one small glass. Its step scatters from glass to glass by 0.6 to 1.2 V, depending on the layer, so only the mean of many is a prediction. A state's shares are of its weight inside VASP's PAW spheres, and another division would give other shares.", "zero_of_the_shifts": "The blank only adds HfO₂ to HfO₂, which should shift nothing, yet its vacuum step lies 0.26 ± 0.05 V from that of the stack with no layer, for an unknown cause. So the zero of these shifts is unsure by about that much, and those from the blank were mostly more negative than the measured ones.", "threshold_shift_of_all_cells_V": {"mean": -0.809, "standard_error": 0.083, "cells": 127, "mean_from_the_stack_with_no_layer": -0.547}, "r2SCAN": {"vacuum_step_hafnia_less_silica_eV": -0.025, "slab_gap_eV": 4.198, "highest_filled_state_shares": {"O": 0.94, "Si": 0.0, "Hf": 0.05, "Rb": 0.0, "Eu": 0.0}, "lowest_empty_state_shares": {"O": 0.33, "Si": 0.12, "Hf": 0.1, "Rb": 0.01, "Eu": 0.44}, "threshold_shift_V": -1.34, "largest_force_left_eV_per_angstrom": 0.204, "dopants": {"Eu": {"effective_coordination_number": 5.38, "oxygen_bond_angstrom": 2.291, "share_of_its_oxygens_on_Si": 0.48, "share_of_its_oxygens_on_Hf": 0.63}, "Rb": {"effective_coordination_number": 7.47, "oxygen_bond_angstrom": 3.11, "share_of_its_oxygens_on_Si": 0.63, "share_of_its_oxygens_on_Hf": 0.37}}, "Si_O_Si_bridges": 42, "oxygens_on_one_Si": 12, "O_O_bonds": 0}, "structure_from_the_learned_potentials": {"cell_angstrom": [10.5, 10.5, 29.0], "elements": "O O O O O Si Si O Si Si Si Si O O O O O O Si O O O Si O Si Si O Si Si O O O O O O Si O O O O Si O O O O Si Si Si O O O Si Si Si O O O O O O O Si O O O Si O O Si Si O O Hf O O O Hf Hf O O O O Hf O O Hf O O Hf O Hf O O O Hf O O O O O Hf Hf O O O O O O O Hf O O O O O O O Hf Hf Hf Hf O O O O O Hf O O Hf Hf O O Hf Hf O O Hf Hf O Hf Hf O O Rb O O Eu Rb O Eu O O O Eu O O O Eu Eu O Eu", "tags": "000111011101001011000011101100111010001100010100101011000010011110001111122112112121112111222211122221122222211211121122211122222212112112111221111111111111111111", "positions_angstrom": [[0.65, 7.372, 8.526], [7.923, 1.244, 8.755], [8.606, 9.774, 5.742], [3.776, 1.639, 10.47], [3.268, 9.681, 10.09], [7.892, 6.807, 9.866], [7.054, 9.508, 6.184], [6.704, 7.271, 10.858], [8.181, 2.849, 9.134], [6.387, 6.7, 12.347], [3.577, 5.791, 7.117], [3.755, 0.721, 13.595], [9.646, 9.429, 8.049], [1.666, 3.479, 5.19], [8.951, 8.015, 10.044], [0.365, 2.667, 7.288], [0.762, 5.104, 10.084], [3.502, 5.082, 13.616], [6.63, 6.561, 6.92], [2.725, 1.775, 6.811], [2.504, 6.864, 6.518], [7.392, 6.573, 8.364], [10.157, 9.182, 17.346], [1.512, 0.544, 11.581], [6.663, 3.511, 11.725], [6.426, 0.661, 8.492], [5.8, 0.219, 9.937], [9.907, 4.545, 10.78], [10.016, 9.482, 6.481], [9.395, 3.806, 5.417], [9.516, 3.084, 10.036], [8.665, 5.462, 10.241], [4.476, 10.437, 12.34], [0.58, 0.2, 6.298], [7.642, 2.871, 12.803], [1.262, 1.297, 7.301], [8.175, 3.65, 7.73], [7.003, 2.709, 5.491], [6.92, 3.213, 10.143], [2.905, 6.37, 11.155], [0.353, 3.848, 6.141], [1.536, 0.612, 8.73], [5.041, 6.431, 7.208], [5.142, 3.132, 12.095], [3.737, 4.37, 6.371], [3.368, 6.448, 12.761], [5.783, 1.675, 5.8], [3.136, 2.977, 5.806], [9.887, 4.567, 12.361], [4.432, 2.27, 5.073], [4.825, 1.052, 14.747], [7.929, 3.869, 6.143], [2.368, 5.263, 10.101], [1.775, 10.404, 10.153], [6.676, 9.743, 7.757], [6.801, 7.912, 6.015], [5.627, 1.62, 7.434], [6.175, 0.134, 5.358], [7.476, 7.037, 13.494], [0.434, 5.36, 6.758], [0.163, 8.031, 6.065], [10.224, 8.477, 9.209], [0.68, 9.163, 10.314], [6.652, 5.094, 12.136], [2.395, 7.522, 13.444], [0.928, 6.899, 6.971], [2.892, 5.455, 8.548], [7.207, 5.324, 6.033], [4.387, 0.166, 10.72], [3.644, 2.778, 11.597], [2.867, 3.892, 10.804], [4.892, 7.106, 12.729], [6.783, 8.173, 18.02], [1.541, 0.184, 21.914], [10.285, 8.289, 23.924], [3.76, 3.944, 19.834], [5.284, 5.355, 19.535], [3.288, 1.601, 22.398], [0.881, 8.135, 17.449], [5.393, 8.838, 19.242], [6.79, 0.231, 23.869], [4.881, 4.077, 17.556], [10.286, 6.849, 22.401], [0.401, 2.512, 15.83], [4.808, 0.987, 17.953], [6.957, 4.378, 17.023], [5.037, 7.964, 22.111], [7.572, 0.206, 15.028], [1.513, 0.486, 19.655], [2.229, 9.188, 19.733], [5.038, 9.437, 23.499], [8.549, 5.435, 21.915], [3.288, 0.231, 23.871], [8.534, 7.961, 22.113], [6.05, 0.446, 16.366], [1.484, 5.584, 18.322], [10.334, 1.411, 20.356], [6.784, 8.29, 23.927], [5.037, 2.715, 22.107], [6.789, 5.48, 23.87], [5.038, 4.186, 23.498], [1.804, 4.543, 19.996], [8.64, 5.464, 17.836], [10.29, 5.48, 23.874], [3.288, 5.482, 23.872], [3.288, 8.291, 23.925], [8.549, 0.184, 21.915], [1.54, 5.434, 21.915], [10.29, 0.229, 23.872], [1.688, 1.098, 15.96], [10.205, 4.238, 19.85], [8.538, 2.712, 22.112], [3.079, 2.607, 16.177], [8.757, 8.362, 17.006], [3.052, 6.479, 20.183], [1.537, 7.962, 22.114], [9.035, 2.238, 18.04], [3.597, 2.619, 18.188], [3.286, 6.852, 22.4], [6.785, 6.851, 22.401], [1.538, 9.436, 23.5], [6.896, 4.217, 19.365], [6.038, 8.832, 16.311], [2.149, 0.582, 17.742], [5.042, 0.188, 21.914], [10.29, 3.04, 23.922], [8.538, 9.435, 23.5], [6.786, 3.041, 23.924], [1.54, 2.712, 22.11], [1.54, 4.186, 23.499], [8.59, 5.405, 19.822], [3.29, 3.04, 23.924], [6.881, 6.686, 20.238], [5.192, 0.187, 19.773], [6.787, 1.602, 22.399], [10.215, 6.916, 20.238], [10.051, 9.953, 18.797], [8.541, 4.186, 23.499], [1.403, 7.474, 19.306], [6.782, 1.313, 20.285], [8.605, 0.911, 19.396], [10.289, 1.599, 22.398], [5.039, 5.437, 21.913], [3.394, 1.266, 20.166], [8.714, 0.504, 11.638], [10.381, 10.335, 16.183], [7.295, 10.37, 18.119], [1.194, 9.183, 12.853], [3.522, 7.184, 16.152], [2.461, 0.001, 14.294], [8.854, 1.749, 15.898], [5.952, 6.34, 17.804], [6.296, 4.818, 15.173], [8.758, 3.988, 15.791], [10.424, 4.022, 17.537], [6.73, 2.354, 16.482], [9.769, 9.105, 13.51], [1.649, 2.904, 18.734], [8.273, 4.768, 13.854], [8.198, 8.694, 14.829], [3.167, 2.19, 13.066], [4.542, 3.586, 14.807]]}, "structure_after_r2SCAN": {"cell_angstrom": [10.5, 10.5, 29.0], "elements": "O O O O O Si Si O Si Si Si Si O O O O O O Si O O O Si O Si Si O Si Si O O O O O O Si O O O O Si O O O O Si Si Si O O O Si Si Si O O O O O O O Si O O O Si O O Si Si O O Hf O O O Hf Hf O O O O Hf O O Hf O O Hf O Hf O O O Hf O O O O O Hf Hf O O O O O O O Hf O O O O O O O Hf Hf Hf Hf O O O O O Hf O O Hf Hf O O Hf Hf O O Hf Hf O Hf Hf O O Rb O O Eu Rb O Eu O O O Eu O O O Eu Eu O Eu", "tags": "000111011101001011000011101100111010001100010100101011000010011110001111122112112121112111222211122221122222211211121122211122222212112112111221111111111111111111", "positions_angstrom": [[0.65, 7.372, 8.526], [7.923, 1.244, 8.755], [8.606, 9.774, 5.742], [3.744, 1.662, 10.408], [3.236, 9.693, 10.09], [7.854, 6.83, 9.867], [7.054, 9.508, 6.184], [6.574, 7.354, 10.693], [8.152, 2.853, 9.131], [6.19, 6.84, 12.188], [3.577, 5.791, 7.117], [3.777, 0.786, 13.531], [9.646, 9.429, 8.049], [1.666, 3.479, 5.19], [8.945, 8.004, 10.034], [0.365, 2.667, 7.288], [0.694, 5.084, 9.906], [3.569, 5.102, 13.423], [6.63, 6.561, 6.92], [2.725, 1.775, 6.811], [2.504, 6.864, 6.518], [7.392, 6.573, 8.364], [10.214, 9.557, 17.132], [1.462, 0.603, 11.56], [6.587, 3.637, 11.656], [6.426, 0.661, 8.492], [5.783, 0.231, 9.92], [9.91, 4.555, 10.734], [10.016, 9.482, 6.481], [9.395, 3.806, 5.417], [9.472, 3.098, 10.034], [8.595, 5.49, 10.355], [4.496, 10.482, 12.295], [0.58, 0.2, 6.298], [7.639, 3.123, 12.741], [1.262, 1.297, 7.301], [8.175, 3.65, 7.73], [7.003, 2.709, 5.491], [6.875, 3.263, 10.088], [2.752, 6.411, 11.084], [0.353, 3.848, 6.141], [1.536, 0.612, 8.73], [5.041, 6.431, 7.208], [5.126, 3.083, 12.024], [3.737, 4.37, 6.371], [3.257, 6.48, 12.672], [5.783, 1.675, 5.8], [3.136, 2.977, 5.806], [10.062, 4.614, 12.297], [4.432, 2.27, 5.073], [4.849, 1.182, 14.648], [7.929, 3.869, 6.143], [2.291, 5.267, 10.053], [1.744, 10.421, 10.164], [6.676, 9.743, 7.757], [6.801, 7.912, 6.015], [5.627, 1.62, 7.434], [6.175, 0.134, 5.358], [7.324, 7.252, 13.243], [0.434, 5.36, 6.758], [0.163, 8.031, 6.065], [10.223, 8.479, 9.216], [0.663, 9.173, 10.315], [6.398, 5.218, 12.01], [2.234, 7.443, 13.432], [0.928, 6.899, 6.971], [2.892, 5.455, 8.548], [7.207, 5.324, 6.033], [4.357, 0.194, 10.683], [3.597, 2.805, 11.546], [2.806, 3.91, 10.76], [4.711, 7.293, 12.565], [6.801, 8.48, 18.051], [1.678, 0.674, 21.581], [10.422, 8.779, 23.591], [3.814, 4.355, 19.508], [5.264, 5.774, 19.336], [3.425, 2.091, 22.065], [0.947, 8.514, 17.195], [5.369, 9.267, 19.091], [6.927, 0.721, 23.536], [5.002, 4.292, 17.221], [10.423, 7.339, 22.068], [0.485, 2.824, 15.517], [4.889, 1.374, 17.662], [7.052, 4.618, 16.838], [5.174, 8.454, 21.778], [7.58, 0.387, 14.782], [1.594, 0.904, 19.392], [2.297, 9.613, 19.428], [5.175, 9.927, 23.166], [8.686, 5.925, 21.582], [3.425, 0.722, 23.537], [8.672, 8.451, 21.78], [6.136, 0.67, 16.197], [1.644, 5.975, 18.038], [10.427, 1.893, 20.042], [6.921, 8.78, 23.594], [5.174, 3.205, 21.774], [6.926, 5.97, 23.537], [5.175, 4.677, 23.165], [1.856, 4.932, 19.702], [8.666, 5.853, 17.527], [10.428, 5.97, 23.541], [3.425, 5.972, 23.539], [3.426, 8.781, 23.592], [8.686, 0.674, 21.582], [1.677, 5.924, 21.582], [10.427, 0.719, 23.539], [1.749, 1.408, 15.721], [10.285, 4.674, 19.529], [8.675, 3.202, 21.779], [3.098, 2.922, 15.952], [8.791, 8.739, 16.956], [3.262, 6.922, 19.874], [1.674, 8.452, 21.781], [9.0, 2.625, 17.702], [3.64, 2.951, 17.925], [3.423, 7.342, 22.066], [6.922, 7.341, 22.068], [1.675, 9.927, 23.167], [6.96, 4.72, 19.156], [6.088, 9.125, 16.216], [2.244, 0.997, 17.502], [5.18, 0.678, 21.581], [10.427, 3.53, 23.589], [8.675, 9.926, 23.167], [6.923, 3.531, 23.59], [1.678, 3.202, 21.777], [1.677, 4.676, 23.166], [8.692, 5.843, 19.505], [3.427, 3.53, 23.591], [7.105, 7.284, 19.867], [5.351, 0.651, 19.478], [6.924, 2.092, 22.066], [10.379, 7.342, 19.926], [10.152, 10.418, 18.533], [8.678, 4.676, 23.166], [1.568, 7.877, 19.007], [6.909, 1.838, 19.989], [8.704, 1.346, 19.141], [10.426, 2.089, 22.065], [5.176, 5.927, 21.58], [3.517, 1.698, 19.853], [8.466, 0.476, 11.711], [10.458, 10.66, 15.919], [7.274, 10.712, 18.026], [1.129, 9.232, 12.913], [3.693, 7.424, 15.938], [2.519, 0.058, 14.265], [8.907, 2.058, 15.47], [5.816, 6.757, 17.672], [6.398, 5.244, 15.075], [8.825, 4.328, 15.543], [10.525, 4.388, 17.197], [6.767, 2.649, 16.09], [9.632, 9.1, 13.4], [1.705, 3.276, 18.504], [8.331, 5.128, 13.63], [8.033, 8.777, 14.798], [3.111, 2.204, 12.987], [4.765, 3.73, 14.725]]}, "run_times": ["melt and quench of 2 cells with the learned potential PET-MAD, 64 runs (162 atoms): 2,958 to 5,435 s each on 4 vCPUs (AMD EPYC, Intel Xeon).", "r²SCAN relaxation in VASP, 127 runs (162 atoms): 1,085 to 6,194 s each on 16 vCPUs (AMD EPYC, Intel Xeon).", "HSE06 single point in VASP, 4 runs (162 atoms): 1,265 to 1,934 s each on 16 vCPUs (AMD EPYC, Intel Xeon)."]}